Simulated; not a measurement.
{"formula": "CoIn2TeO8", "space_group": "Cmmm", "property": "Bader charges", "method": {"name": "r²SCAN+U (U = 2.3 eV on Co), with Bader's analysis of the density", "program": "our DFT code", "known_error": "In our tests on over 100 crystals, our DFT code's and VASP's mean charges of an element differed by 0.01 e in the median, and by about 0.3 e at most, in perchlorates, where our DFT code's match a calculation with all the electrons."}, "notes": ["Sites are numbered by element in the order of the structure's list, and are given only where an element's atoms differ by 0.05 e or more.", "A Bader charge is not an oxidation state: in a salt it's usually smaller, and in an alloy it also counts how the atoms share the space.", "Our own script averages the atoms' charges, and gives any maximum of the density on a bond between two like atoms of a non-metal or metalloid to those atoms.", "Electrons between the atoms, as in an electride, count as an atom's unless the density has a maximum there.", "The values leave out spin–orbit coupling.", "The remaining notes are on the crystal's structure and ground state.", "r²SCAN+U can choose the wrong magnetic order, or give one to a crystal that really has none."], "caution": "The crystal's structure or ground state is in some doubt; see the notes after the results.", "structure": {"cell": {"a": 6.502, "b": 6.831, "c": 6.328}, "sites": [["Co", "2a", 0, 0, 0], ["In", "4l", 0, 0.5, 0.2456], ["Te", "2d", 0, 0, 0.5], ["O", "4g", 0.2763, 0, 0], ["O", "4h", 0.2918, 0, 0.5], ["O", "8n", 0, 0.1821, 0.2625]], "relaxed_in": "r²SCAN+U (U = 2.3 eV on Co)", "starting_structure": "a guess, made by putting other elements into a known structure and scaling its cell"}, "values": {"mean_charges_e": {"Co": 1.79, "In": 2.05, "Te": 3.45, "O": -1.17}, "charges_of_unlike_sites_e": {"O1": -1.07, "O2": -1.26, "O3": -1.17}, "mean_basin_volumes_Å3": {"Co": 7.8, "In": 11.1, "Te": 8.7, "O": 12.7}}, "ground_state": {"method": "r²SCAN+U", "program": "our DFT code", "energy_above_hull_meV_per_atom": 147, "magnetic_order": "antiferromagnetic", "kind_of_order_is_decided_in_this_method": false}, "notes_on_the_results": {"notes": ["The remaining notes are on the crystal's structure and ground state.", "The magnetic order is undecided, since the lowest states are too close to rank with confidence.", "The crystal comes out as a metal with its U, which suits insulators: a U favours moments, and an order of charges or orbitals that would open a gap can be missed."]}, "run_times": {"this_property": ["Our DFT code, r²SCAN+U single point with Bader charges (24 atoms, 336 k-points, spin-polarised): 48 s on 16 vCPUs (AMD EPYC)."]}}